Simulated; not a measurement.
{"formula": "Be2Sn2As3P", "space_group": "C2", "property": "point defect", "of": {"defect": "Be vacancy"}, "method": {"name": "DD-RSH-CAM supercell at one k-point, with the atoms held where r²SCAN left them after a search in PBEsol, and corrected for its size", "program": "VASP 6.6.1, with our DFT code for the band gap and the permittivities, and pydefect 0.10.1 for the correction"}, "notes": ["Charges from +2 to −2 were calculated, in a supercell of 48 atoms whose images lie 10.4 Å apart. There, at one mean-value k-point, away from Γ, VASP relaxed 31 defect structures with PBEsol, and then, with r²SCAN, the best at each charge that the defect held. A relaxation stops, often at its first step in the second functional, once it is predicted to gain under 4 meV more in the first or 8 meV in the second, and that gain is counted. One that runs out of steps may have up to 50 meV left. The size correction (after Kumagai and Oba) uses a static permittivity of 12.8 to 13.1 by axis.", "At a charge of 0 or above, the vacancy's holes can bond the anions around it in many ways. So further starting structures brought those anions together, or moved one towards the empty site. The most promising new structures, if any, were also relaxed in r²SCAN, and count where it finds them clearly lower. A still lower one isn't ruled out."], "caution": "Some of these results are doubtful; see the notes after them.", "structure": {"cell": {"a": 12.473, "b": 5.562, "c": 5.561, "beta": 116.28}, "sites": [["Be", "4c", 0.1214, 0, 0.3804], ["Sn", "4c", 0.1241, 0.4876, 0.87], ["As", "2a", 0, 0.7955, 0], ["As", "4c", 0.2499, 0.7439, 0.6952], ["P", "2b", 0, 0.1954, 0.5]], "relaxed_in": "r²SCAN", "starting_structure": "a calculated one from the Open Quantum Materials Database"}, "values": {"host_band_gap_eV": 1.38, "stable_charges": null, "transition_levels": [{"charges": "+2/+1", "above_valence_band_eV": 0.44, "below_conduction_band_eV": 0.94}, {"charges": "+1/-1", "above_valence_band_eV": null, "below_conduction_band_eV": null}, {"charges": "-1/-2", "above_valence_band_eV": 0.54, "below_conduction_band_eV": 0.84}]}, "ground_state": {"method": "r²SCAN", "program": "our DFT code", "energy_above_hull_meV_per_atom": 3, "magnetic_order": "none"}, "notes_on_the_results": {"notes": ["VASP then ran DD-RSH-CAM on five of the defect's structures and on the perfect cell, with the atoms held. Those are the states that were stable in r²SCAN or might become so, and the hybrid hasn't tested any other charge. The valence-band top is the perfect cell's highest level, moved by r²SCAN's step from its k-point to the true top, and the gap of 1.4 eV is DD-RSH-CAM's by our DFT code. These values leave out spin–orbit coupling, which narrows the ground state's gap by 0.09 eV. DD-RSH-CAM's share of exact exchange falls from 100% at short range to 9% at long range, which is the inverse of the crystal's electronic permittivity, and is half way between at 0.4 Å.", "At a charge of 0 it was run only without spin, between two states that have spin. So a lower state there may have been missed, and the level that skips it isn't settled.", "As the Fermi level rises through the gap, the defect's charge seems to go from +2 to +1, then −1, then −2. (+2/+1) lies 0.44 eV above the valence-band top and 0.94 eV below the conduction-band bottom. (+1/−1) isn't settled, and came out 0.51 eV above the valence-band top and 0.87 eV below the conduction-band bottom. It takes more than one electron at once, but there the charge 0 lies 0.06 eV higher, so near that a negative U isn't shown. (−1/−2) lies 0.54 eV above the valence-band top and 0.84 eV below the conduction-band bottom.", "Counting from the valence-band top, the study from r²SCAN's energies, in HSE06's gap of 1.4 eV, has (+2/+1) at 0.34 eV; (+1/0) at 0.43 eV; (0/−2) at 0.44 eV. That puts (+2/+1) 1.02 eV, (+1/0) 0.93 eV and (0/−2) 0.92 eV below HSE06's conduction-band bottom.", "At a charge of −2, its nearest P (at first 2.19 Å away) moves by under 0.05 Å on average, and its 3 nearest As (at first 2.28 Å away) move about 0.1 Å inwards. At a charge of −1, with one unpaired electron and 32% of the atoms' spin on one P, its nearest P (at first 2.19 Å away) moves about 0.05 Å outwards, and its 3 nearest As (at first 2.28 Å away) move about 0.1 Å inwards. At a charge of +1, with one unpaired electron and 66% of the atoms' spin on two Sn and two As, one As atom nearby moves 2.0 Å, into the empty site, and then has 1 P at 2.39 Å and 2 As at 2.50 Å. At a charge of +2, one As atom nearby moves 2.1 Å, into the empty site, and then has 1 P at 2.37 Å and 2 As at 2.46 to 2.49 Å.", "At a charge of −1 a carrier has a wide orbital, which in so small a cell gains up to 0.17 eV too much by exchange with itself, so it may be bound that much less.", "At a charge of +1 and +2 it has in effect become As on Be's site beside a vacancy of As. No barrier to that change was calculated, so a plain vacancy may persist, with other levels. Only the nearest neighbours are listed, so longer bonds may be left out.", "The remaining notes are on the crystal's structure and ground state.", "At its size, the gap in r²SCAN is typically 20 to 40% too narrow, by our tests, and can be under half the real one."], "on_the_method": {"known_error": "This sort of defect wasn't checked systematically, but donors' levels deeper than 0.1 eV were 0.4 eV from measured ones on average, and anion vacancies' 0.2 eV."}}, "run_times": {"this_property": ["Our DFT code, r²SCAN DFPT permittivity and Born charges with their ground state (8 atoms, 128 k-points, 432-point k-mesh for the density and further k-points of its own for the field's response): 76 s on 16 vCPUs (AMD EPYC).", "Our DFT code, RPA@r²SCAN dielectric matrix at one q-point with its ground state (8 atoms, 4 k-points, 722 empty bands, 150 eV screening cutoff): 18 s on 16 vCPUs (Intel Xeon).", "Our DFT code, DD-RSH-CAM single point (8 atoms, 5×5×5 k-mesh): 8.6 min on 16 vCPUs (AMD EPYC 7R43).", "Our DFT code, DD-RSH-CAM's screened stand-in single point with band energies (8 atoms, 5×5×5 k-mesh, bands at 3 k-points): 3.4 min on 16 vCPUs (Intel Xeon).", "Our DFT code, r²SCAN single point (8 atoms, 48 k-points): 5 s on 4 vCPUs (AMD EPYC 9R45).", "Our DFT code, HSE06 single point with band energies (8 atoms, 5×5×5 k-mesh, bands at 3 k-points): 2.9 min on 16 vCPUs (AMD EPYC).", "Our DFT code, r²SCAN single point with band energies (8 atoms, 135 k-points, bands at 4 k-points): 10 s on 4 vCPUs (Intel Xeon 6975P-C).", "Our DFT code, r²SCAN DFPT Γ-point phonons, permittivity and Born charges with their ground state (8 atoms, 128 k-points, 432-point k-mesh for the density and further k-points of its own for the field's response): 55 s on 16 vCPUs (AMD EPYC).", "pydefect, finite-size charge corrections, 25 runs: 1 to 4 s each on 4 vCPUs (AMD EPYC), summing to 59 s.", "Its runs, timed or not, include those on the perfect crystal, and the semilocal search for the defect's structures."]}}